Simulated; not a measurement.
{"formula": "Mg2Ir3Sn", "space_group": "Cmmm", "property": "plasma frequency and Fermi velocity", "method": {"name": "r²SCAN", "program": "The DFT code and BoltzTraP2 26.3.1", "known_error": "In our tests on 28 metals, its plasma frequencies missed the measured ones by 13% in the median and were mostly too high, most of all in the magnets Fe and FeSn, at 1.7 and 2.6 times the measured."}, "notes": ["BoltzTraP2 interpolated the bands from 908 irreducible k-points. The sums over the Fermi surface are at 300 K, without spin–orbit coupling. The plasma frequency is Drude's, unscreened. All electrons are taken to have one mean free path λ, which isn't calculated. Correlations that make electrons heavier are left out."], "structure": {"cell": {"a": 4.422, "b": 13.228, "c": 3.158}, "sites": [["Mg", "4i", 0, 0.3298, 0], ["Ir", "2c", 0.5, 0, 0.5], ["Ir", "4j", 0, 0.1654, 0.5], ["Sn", "2a", 0, 0, 0]], "relaxed_in": "r²SCAN", "starting_structure": "a calculated one from the Alexandria database"}, "values": {"plasma_frequency_eV": 5.69, "rms_fermi_velocity_1e5_m_per_s": 9.85, "resistivity_times_mean_free_path_1e-16_ohm_m2": 15.4, "lowest_plasma_frequency_eV": 5.43, "highest_plasma_frequency_eV": 5.94, "resistivity_times_mean_free_path_along_best_axis_1e-16_ohm_m2": 13.8, "resistivity_times_mean_free_path_along_worst_axis_1e-16_ohm_m2": 17.6}, "ground_state": {"method": "r²SCAN", "program": "dft", "energy_above_hull_meV_per_atom": 35, "magnetic_order": "none"}, "notes_on_the_results": {"notes": ["The plasma frequency is 5.94 eV along c, 5.68 along a and 5.43 along b, with a root mean square of 5.69. On their own k-mesh, these sums have 0.20 states per eV and atom at the Fermi level.", "The resistivity times λ is 13.8 × 10⁻¹⁶ Ω m² along c, 15.3 along a and 17.6 along b, with a harmonic mean of 15.4.", "The remaining notes are on the crystal's structure and ground state.", "The crystal lies 35 meV per atom above another structure of this formula, one built by analogy with a form of Mg₂Rh₃Sn, in space group P-3m1."]}, "run_times": {"this_property": ["r²SCAN single point with band energies, 3 runs (6 atoms, 486 k-points): from 14 s (bands at 149 k-points) to 24 s (bands at 320 k-points) on 4 vCPUs (AMD EPYC), summing to 62 s.", "r²SCAN single point with band energies, 2 runs (6 atoms, 486 k-points): 6 s (bands at 360 k-points) and 9 s (bands at 908 k-points) on 16 vCPUs (AMD EPYC).", "BoltzTraP2, band interpolation and Boltzmann transport, 3 runs (6 atoms, 4 bands): from 12 s (149 irreducible k-points) to 16 s (908 irreducible k-points) on 4 vCPUs (AMD EPYC), summing to 40 s.", "Together these used 11 vCPU-minutes."]}}